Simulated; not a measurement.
{"formula": "Ga2VCl8", "space_group": "C2/c", "property": "electric field gradients and quadrupole couplings", "method": {"name": "r²SCAN+U+rVV10 (U = 1 eV on V)", "program": "dft", "known_error": "In our tests on 74 crystals, none a known magnet or with a U, 83 quadrupole couplings lay typically 10% from the measured ones, but small ones can be far off, and in four salts with nearly degenerate d orbitals Fe's Mössbauer splittings were mostly 1.6 to 3 times too large."}, "notes": ["The gradients are for atoms at rest. Vzz is the tensor's principal value of largest size. A coupling is the size of eQVzz/h, for the isotope's tabulated quadrupole moment Q (Stone, IAEA, INDC(NDS)-0833, 2021). A site's number counts its element's sites in the structure's order.", "The gradients are those of the magnetic state, whose order, uneven filling of the orbitals or slight distortion can give a site a gradient or an asymmetry that the structure's symmetry forbids. Where it makes a site's atoms differ, the largest is given. An NQR line leaves out the hyperfine field of that order, which would split it.", "The remaining notes are on the crystal's structure and ground state.", "In our tests on five chlorides and bromides, the gap in r²SCAN with a U was up to 1.5 eV too narrow.", "r²SCAN+U+rVV10 can choose the wrong magnetic order, or give one to a crystal that really has none."], "caution": "Some of these results are doubtful; see the notes after them.", "structure": {"cell": {"a": 16.984, "b": 7.465, "c": 11.709, "beta": 131.92}, "sites": [["Ga", "8f", 0.0903, 0.2572, 0.0367], ["V", "4e", 0, 1.0123, 0.25], ["Cl", "8f", 0.0718, 0.2264, 0.6913], ["Cl", "8f", 0.0886, 0.2564, 0.2236], ["Cl", "8f", 0.1594, 0.0095, 0.0298], ["Cl", "8f", 0.1666, 0.4949, 0.0532]], "relaxed_in": "r²SCAN+U+rVV10 (U = 1 eV on V)", "starting_structure": "a calculated one from the Alexandria database"}, "values": {"sites": {"Ga": {"Vzz_1e21_V_per_m2": -5.0, "asymmetry": 0.58, "isotope": "69Ga", "quadrupole_coupling_size_MHz": 20.7, "highest_NQR_line_MHz": 10.9}, "V": {"Vzz_1e21_V_per_m2": -0.35, "asymmetry": 0.06, "isotope": "51V", "quadrupole_coupling_size_MHz": 0.444, "highest_NQR_line_MHz": 0.095}, "Cl1": {"Vzz_1e21_V_per_m2": 14.0, "asymmetry": 0.8, "Vzz_axis": "towards a neighbouring Ga", "isotope": "35Cl", "quadrupole_coupling_size_MHz": 27.7, "highest_NQR_line_MHz": 15.3}, "Cl2": {"Vzz_1e21_V_per_m2": 17.0, "asymmetry": 0.44, "Vzz_axis": "towards a neighbouring Ga", "isotope": "35Cl", "quadrupole_coupling_size_MHz": 33.5, "highest_NQR_line_MHz": 17.3}, "Cl3": {"Vzz_1e21_V_per_m2": 14.3, "asymmetry": 0.79, "Vzz_axis": "towards a neighbouring Ga", "isotope": "35Cl", "quadrupole_coupling_size_MHz": 28.2, "highest_NQR_line_MHz": 15.5}, "Cl4": {"Vzz_1e21_V_per_m2": 20.5, "asymmetry": 0.05, "Vzz_axis": "towards a neighbouring Ga", "isotope": "35Cl", "quadrupole_coupling_size_MHz": 40.4, "highest_NQR_line_MHz": 20.2}}}, "ground_state": {"method": "r²SCAN+U+rVV10", "program": "dft", "energy_above_hull_meV_per_atom": 0, "magnetic_order": "antiferromagnetic"}, "notes_on_the_results": {"notes": ["By Löwdin's projections, Cl2's p orbital along the axis of Vzz holds 1.62 electrons, and the two across it 1.89 each on average; Cl3's p orbital along the axis of Vzz holds 1.64 electrons, and the two across it 1.87 each on average; Cl4's p orbital along the axis of Vzz holds 1.59 electrons, and the two across it 1.91 each on average. These counts move charge from anions to cations, so they compare only between sites with like neighbours, and to about 0.03 electron. In our tests such counts followed large changes of a gradient, but not always those of about 10%.", "Where the asymmetry is near 1, Vzz's sign and axis say little."]}, "run_times": {"this_property": ["r²SCAN+U+rVV10 single point with electric field gradients (22 atoms, 75 k-points, spin-polarised): 45 s on 16 vCPUs (AMD EPYC).", "r²SCAN+U+rVV10 single point (22 atoms, 75 k-points, spin-polarised): 80 s on 16 vCPUs (AMD EPYC).", "Together these used 33 vCPU-minutes."]}}